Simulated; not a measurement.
{"formula": "Hf3V3N", "space_group": "Fd-3m", "property": "electric field gradients and quadrupole couplings", "method": {"name": "r²SCAN", "program": "dft", "known_error": "In our tests on 74 crystals, none a known magnet or with a U, 83 quadrupole couplings lay typically 10% from the measured ones, but small ones can be far off, and in four salts with nearly degenerate d orbitals Fe's Mössbauer splittings were mostly 1.6 to 3 times too large."}, "notes": ["The gradients are for atoms at rest. Vzz is the tensor's principal value of largest size. A coupling is the size of eQVzz/h, for the isotope's tabulated quadrupole moment Q (Stone, IAEA, INDC(NDS)-0833, 2021). A site's number counts its element's sites in the structure's order.", "Spin–orbit coupling is left out, which can move the gradients at and beside Hf. In our tests it moved some heavy elements' by next to nothing, and Bi's in Bi₂Se₃ by over half.", "The remaining notes are on the crystal's structure and ground state.", "r²SCAN can give a metal moments that are too large, or that the real one lacks, and can choose the wrong order."], "caution": "Some of these results are doubtful; see the notes after them.", "values": {"sites": {"Hf": {"Vzz_1e21_V_per_m2": -14.4, "asymmetry": 0.3, "isotope": "177Hf", "quadrupole_coupling_size_MHz": 1172, "highest_NQR_line_MHz": 249}, "V1": {"Vzz_1e21_V_per_m2": 2.94, "asymmetry": 0.44, "isotope": "51V", "quadrupole_coupling_size_MHz": 3.7, "highest_NQR_line_MHz": 0.777}, "V2": {"Vzz_1e21_V_per_m2": -4.38, "asymmetry": 0.0, "isotope": "51V", "quadrupole_coupling_size_MHz": 5.51, "highest_NQR_line_MHz": 1.18}, "N": {"Vzz_1e21_V_per_m2": 0.36, "asymmetry": 0.51, "isotope": "14N", "quadrupole_coupling_size_MHz": 0.176, "highest_NQR_line_MHz": 0.155}}}, "structure": {"origin_choice": 2, "cell": {"a": 12.041}, "sites": [["Hf", "48f", 0.4387, 0.125, 0.125], ["V", "16c", 0, 0, 0], ["V", "32e", 0.203, 0.203, 0.203], ["N", "16d", 0.5, 0.5, 0.5]], "relaxed_in": "r²SCAN", "starting_structure": "a calculated one from the Alexandria database"}, "ground_state": {"method": "r²SCAN", "program": "dft", "energy_above_hull_meV_per_atom": 4, "magnetic_order": "ferrimagnetic", "kind_of_order_is_decided_in_this_method": false}, "notes_on_the_results": {"notes": ["By Löwdin's projections, V1's d orbitals hold 3.97 electrons, and dxy + dx²−y² − (dxz + dyz)/2 − dz² is −0.05, with z along the axis of Vzz; V2's d orbitals hold 3.98 electrons, and dxy + dx²−y² − (dxz + dyz)/2 − dz² is −0.11, with z along the axis of Vzz. These counts move charge from anions to cations, so they compare only between sites with like neighbours, and to about 0.03 electron. A positive imbalance makes Vzz more positive, but uneven p orbitals, which aren't counted, often outweigh it.", "At Hf and N, a coarser mesh of k-points may change the gradient by up to a quarter, or by 0.04 × 10²¹ V/m² where it is small.", "The gradients are those of the magnetic state, whose order, uneven filling of the orbitals or slight distortion can give a site a gradient or an asymmetry that the structure's symmetry forbids. Where it makes a site's atoms differ, the largest is given. Vzz runs from +2.47 to +2.94 at V1, from −4.38 to −2.24 at V2, from −14.4 to −12.7 at Hf and from +0.23 to +0.36 at N. An NQR line leaves out the hyperfine field of that order, which would split it.", "The remaining notes are on the crystal's structure and ground state.", "In its magnetic order, a distortion strains the crystal by up to 0.5%, which is averaged out in the structure that is given."]}, "run_times": {"this_property": ["r²SCAN single point with electric field gradients, 2 runs (28 atoms, spin-polarised): 2.2 min (5×5×5 k-mesh) and 3.1 min (6×6×6 k-mesh) on 16 vCPUs (Intel Xeon).", "r²SCAN single point (28 atoms, 6×6×6 k-mesh, spin-polarised): 6.1 min on 16 vCPUs (Intel Xeon).", "Together these used 3.0 vCPU-hours."]}}